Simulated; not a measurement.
{"formula": "YbZr2H7", "space_group": "I4mm", "property": "electric field gradients and quadrupole couplings", "method": {"name": "r²SCAN", "program": "dft", "known_error": "In our tests on 74 crystals, 83 quadrupole couplings of various elements lay typically 10% from the measured ones, and within 25% four times in five, though small ones can be far off."}, "notes": ["The gradients are for atoms at rest. Vzz is the tensor's principal value of largest size. A coupling is the size of eQVzz/h, for the isotope's tabulated quadrupole moment Q (Stone, IAEA, INDC(NDS)-0833, 2021). A site's number counts its element's sites in the structure's order.", "Spin–orbit coupling is left out, which can move the gradients at and beside Yb. In our tests it moved some heavy elements' by next to nothing, and Bi's in Bi₂Se₃ by over half.", "Our tests had no ²H.", "The remaining notes are on the crystal's structure and ground state.", "r²SCAN binds trivalent Yb too weakly, by about 0.6 eV for each Yb atom beyond its usual error, and divalent YbCl₂ by 0.4, in our tests against measurement. It also puts Yb's filled 4f levels too high, which narrows the gap of a compound of divalent Yb or closes it."], "caution": "Some of these results are doubtful; see the notes after them.", "structure": {"cell": {"a": 3.425, "c": 15.163}, "sites": [["Yb", "2a", 0, 0, 0], ["Zr", "2a", 0, 0, 0.3265], ["Zr", "2a", 0, 0, 0.6667], ["H", "2a", 0, 0, 0.5193], ["H", "4b", 0, 0.5, 0.0987], ["H", "4b", 0, 0.5, 0.2481], ["H", "4b", 0, 0.5, 0.4032]], "relaxed_in": "r²SCAN", "starting_structure": "a guess, made by putting other elements into another crystal's structure, and relaxing or resizing it with learned potentials"}, "values": {"sites": {"Yb": {"Vzz_1e21_V_per_m2": null}, "Zr1": {"Vzz_1e21_V_per_m2": 1.86, "asymmetry": 0.0, "isotope": "91Zr", "quadrupole_coupling_size_MHz": 7.9, "highest_NQR_line_MHz": 2.37}, "Zr2": {"Vzz_1e21_V_per_m2": 0.87, "asymmetry": 0.0, "isotope": "91Zr", "quadrupole_coupling_size_MHz": 3.7, "highest_NQR_line_MHz": 1.11}, "H1": {"Vzz_1e21_V_per_m2": -0.08, "asymmetry": 0.0, "Vzz_axis": "along c (towards a neighbouring Zr)", "isotope": "2H", "quadrupole_coupling_size_MHz": 0.0054, "highest_NQR_line_MHz": 0.004}, "H2": {"Vzz_1e21_V_per_m2": 0.47, "asymmetry": 0.81, "Vzz_axis": "at right angles to c", "isotope": "2H", "quadrupole_coupling_size_MHz": 0.032, "highest_NQR_line_MHz": 0.031}, "H3": {"Vzz_1e21_V_per_m2": -0.06, "asymmetry": 0.41, "Vzz_axis": "at right angles to c", "isotope": "2H", "quadrupole_coupling_size_MHz": 0.004, "highest_NQR_line_MHz": 0.0034}, "H4": {"Vzz_1e21_V_per_m2": -0.3, "asymmetry": 0.83, "Vzz_axis": "at right angles to c", "isotope": "2H", "quadrupole_coupling_size_MHz": 0.02, "highest_NQR_line_MHz": 0.02}}}, "ground_state": {"method": "r²SCAN", "program": "dft", "energy_above_hull_meV_per_atom": 0, "magnetic_order": "none"}, "notes_on_the_results": {"notes": ["In 10²¹ V/m², Vzz comes out as −5.57 (asymmetry 0.00) at Yb. That isn't given as a value, since the f shell may be partly filled, and this calculation can't be relied on for which of its orbitals are filled.", "At Zr1 and Zr2, a coarser mesh of k-points may change the gradient by up to a quarter, or by 0.04 × 10²¹ V/m² where it is small.", "Where the asymmetry is near 1, Vzz's sign and axis say little.", "The remaining notes are on the crystal's structure and ground state.", "Spin–orbit coupling takes the ground state's density of states at the Fermi level from 0.10 to 0.60 per eV per atom. So large a change may come from a sharp peak, and is then unreliable."]}, "run_times": {"this_property": ["r²SCAN single point with electric field gradients, 2 runs (10 atoms): 18 s (2,352 k-points) and 28 s (4,608 k-points) on 16 vCPUs (Intel Xeon)."]}}